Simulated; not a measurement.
{"step": "O–H → H on another O, sought towards the channel's middle, in a cell of charge +1", "site": "one of the stack's own O atoms", "place": "1.4 Å into the amorphous In₃GaZn₂O₈ from interface 2, amorphous In₃GaZn₂O₈ over amorphous Al₂O₃", "stack": "amorphous Al₂O₃ on amorphous In₃GaZn₂O₈", "series": ["a proton's hop in amorphous In₃GaZn₂O₈, towards the channel's middle, in a stack of amorphous Al₂O₃ on amorphous In₃GaZn₂O₈, by its depth at interface 2, amorphous In₃GaZn₂O₈ over amorphous Al₂O₃"], "model": "The clean cell has 270 atoms and is 11.0 × 11.0 Å in the plane. It repeats 15 Å of amorphous In₃GaZn₂O₈ and 12 Å of amorphous Al₂O₃, with no vacuum. The periodic stack has 15 Å of amorphous In₃GaZn₂O₈ and 12 Å of amorphous Al₂O₃, with two abrupt interfaces and no hydrogen. Both glasses were melted and quenched together, with walls to keep their cations from mixing, on the learned potential NEP89, and then annealed on the learned potential PET-MAD, while a restraint kept the layers from polarising along the normal. This one was chosen from 8 that r²SCAN relaxed, by their energies, gaps, built-in fields and odd coordinations. It was quenched as InGaZnO₄, and In then replaced half of the Ga, evenly in depth and on the sites with more neighbours. r²SCAN aged it by keeping whichever of 882 local disturbances lowered it, and relaxed its atoms and its period at a fixed area. The glass rearranged on that replacement, with atoms moving by up to 2.1 Å, so a site may have other neighbours than in the InGaZnO₄ stack. It is one model of many possible local structures.", "method": "Plane-wave PAW DFT in our DFT code, with waves that fade out about a cutoff of 510 eV and end at 561, the one k-point (¼, ¼, ¼) and 0.01 eV of Gaussian smearing. A model of springs sketched routes for this step, with its possible partners and the sides from which they meet. A learned potential followed those, and proposed 2 routes. The meta-GGA r²SCAN took a single point at each one's top, and relaxed the ends of the lowest 1, with all atoms free in a fixed lattice. It ran a climbing-image nudged elastic band of five inner images on 1 of them. The screened hybrid HSE06 then relaxed that route's ends and band again. The values in the double range-separated hybrid HISS are single points on HSE06's structures. A charge's periodic images are removed by this study's own solution of Komsa and Pasquarello's model for layered dielectrics. A band edge is the bulk's in the same functional, lined up by the potential in its layer. Every functional's start, top and end were solved with a search for lower electronic states. This is one step at one site of one model, and another mechanism can be lower. The energies have no vibrations, tunnelling or temperature.", "known_errors": "Against 10 measured activation energies of H₂'s reaction with dangling bonds and of the H's loss, with zero-point terms, HSE06 was 0.35 eV off on average (16% of their size). That missed our marks, but beat predicting no change between like cases. The others' mean misses were: HISS 0.36 eV (17%), r²SCAN 0.39 eV (18%). At the Si and Ge of a channel, its barriers counted from H₂ in the gas were on average 0.33 eV too low (21%), and its energies to free an H atom 0.48 eV too high (18%). Some of the measured barriers count from H₂ dissolved in the oxide, which could move that first error by 0.1 eV (6%) either way. Those are all in Si, SiGe, SiC or SiO₂, and no other material's, passivant's or step's energy was checked. In 162 cases drawn at random, a wider search from another seed found a top over 0.1 eV lower in r²SCAN for 11, by up to 1.05 eV (65% of its barrier). In 124 cases, VASP's r²SCAN barrier on the same structures differed by 0.01 eV on average (0.9%).", "notes": ["In HSE06 the program warned that an end may lie above its minimum, which would make the barrier from it too low.", "In HSE06 an atom over 5 Å away moves by over 0.4 Å between the ends, so the energies may include a change in the stack itself.", "The two paths differ in whether In27–O252, Al170–O222, In26–O76, In28–O94, O97–Al187 and Al165–O222 change, so some of the functionals' spread may come from that."], "conventions": "The reaction energy is the end's less the start's. Each is this route's own local minimum, with the reactants or the products side by side, and their lowest form can lie well under it. Atoms keep their numbers in the clean stack, but for added ones and the site's own H, which follow those, and z runs across the layers. Each near atom is given in one periodic image, so a bond may cross the cell's edge. An IAO charge is an atom's charge in our DFT code's intrinsic atomic orbitals. This thin cell's gap is wider than the bulk's, so it can hold a carrier on atoms that it would leave in a thick layer.", "bonds_in_HSE06": {"broken": ["In27–O252", "In34–Zn58", "Zn58–O195", "Zn58–O256", "Al170–O222", "O257–H271"], "formed": ["In26–O76", "In28–O94", "Zn58–O257", "O97–Al187", "Al165–O222", "O256–H271"]}, "barrier_eV": {"HSE06": 0.11, "HISS": 0.13, "r²SCAN": 0.29}, "reverse_barrier_eV": {"HSE06": 0.76, "HISS": 0.82, "r²SCAN": 0.85}, "reaction_energy_eV": {"HSE06": -0.65, "HISS": -0.69, "r²SCAN": -0.56}, "agreement_of_the_functionals": {"spread_of_the_barrier": "0.18 eV, or 164% of HSE06's barrier", "all_give_the_reaction_energy_one_sign": true}, "paths": {"HSE06": {"distance_along_it_angstrom": [0.0, 1.34, 2.38, 3.61, 4.51, 5.78, 6.64], "uncorrected_energy_eV": [0.0, -0.04, -0.03, 0.08, -0.22, -0.72, -0.69], "lengths_angstrom": {"In26–O76": [2.7, 2.29, 2.25, 2.22, 2.22, 2.23, 2.34], "In27–O252": [2.42, 2.55, 2.6, 2.82, 2.89, 2.77, 2.75], "In28–O94": [2.96, 2.41, 2.33, 2.31, 2.31, 2.31, 2.36], "In34–Zn58": [2.71, 2.74, 2.82, 2.98, 3.33, 3.44, 3.5], "Zn58–O195": [2.18, 2.2, 2.67, 3.21, 3.58, 3.65, 3.72], "Zn58–O256": [2.07, 2.04, 2.02, 2.52, 2.79, 2.54, 2.57], "Zn58–O257": [3.08, 3.09, 2.82, 2.17, 1.97, 1.98, 1.96], "O97–Al187": [2.61, 2.48, 2.23, 2.09, 2.11, 2.16, 2.13], "Al165–O222": [2.91, 2.76, 2.35, 2.15, 2.16, 2.2, 2.19], "Al170–O222": [2.06, 2.22, 2.63, 2.77, 2.77, 2.75, 2.71], "O256–H271": [2.36, 1.74, 1.58, 1.31, 0.97, 0.98, 0.98], "O257–H271": [0.96, 0.98, 0.99, 1.11, 1.7, 2.52, 2.52]}}, "r²SCAN": {"distance_along_it_angstrom": [0.0, 0.77, 1.61, 2.36, 3.07, 3.85, 4.64], "uncorrected_energy_eV": [0.0, 0.06, 0.16, 0.28, 0.04, -0.36, -0.58], "lengths_angstrom": {"In34–Zn58": [2.69, 2.75, 2.89, 2.99, 3.29, 3.57, 3.6], "Zn58–O195": [2.2, 2.66, 3.11, 3.27, 3.59, 3.81, 3.8], "Zn58–O256": [2.04, 2.05, 2.26, 2.51, 2.73, 2.79, 2.58], "Zn58–O257": [3.06, 2.86, 2.3, 2.13, 1.97, 1.92, 1.93], "O256–H271": [2.35, 2.01, 1.73, 1.27, 0.99, 0.97, 0.98], "O257–H271": [0.97, 0.97, 0.99, 1.16, 1.64, 2.16, 2.56]}}}, "hydrogen's_vibrations_in_r²SCAN": {"moving_atoms_with_all_others_held": ["H271"], "harmonic_modes_per_cm": {"start": [592, 845, 3596], "top": ["539i", 1245, 1621], "end": [793, 1011, 3295]}, "zero_point_energy_to_add_eV": {"barrier": {"H": -0.134, "D": -0.095}, "reverse_barrier": {"H": -0.138, "D": -0.098}, "reaction_energy": {"H": 0.004, "D": 0.003}}}, "rates": {"about": "Estimates as (kT/h) exp(−barrier/kT), with any zero-point term above, and with no entropy or tunnelling. They are for atoms that already lie as at that end, so the supply of a reactant isn't in them. A barrier under 0.15 eV has none, nor has a path with no top between its ends, or an end that is held or that lies over a dip. The isotope ratio is from the harmonic partition functions of the modes above. An error of 0.1 eV is a factor of 18 at 125 °C, and of 6 at 400 °C.", "forward at 125 °C": {"log10_per_second": {"r²SCAN": 10.9}, "rate_over_that_with_D_for_every_moving_H": 3.7}, "forward at 400 °C": {"log10_per_second": {"r²SCAN": 12.0}, "rate_over_that_with_D_for_every_moving_H": 2.4}, "reverse at 125 °C": {"log10_per_second": {"HSE06": 5.0, "HISS": 4.3, "r²SCAN": 3.9}, "spread_in_decades": 1.1, "rate_over_that_with_D_for_every_moving_H": 3.6}, "reverse at 400 °C": {"log10_per_second": {"HSE06": 8.5, "HISS": 8.0, "r²SCAN": 7.8}, "spread_in_decades": 0.7, "rate_over_that_with_D_for_every_moving_H": 2.3}}, "electrons_in_HSE06": {"gap of amorphous In₃GaZn₂O₈, eV": 2.26, "start": {"iao_charges": {"H271": 0.36, "O256": -1.08, "O257": -0.71}}, "top": {"iao_charges": {"H271": 0.33, "O256": -1.02, "O257": -0.83}}, "end": {"iao_charges": {"H271": 0.37, "O256": -0.86, "O257": -0.91}}}, "ends_in_HSE06": {"start": [{"atom": "H271", "bonds_angstrom": {"O257": 0.962}}, {"atom": "O256", "bonds_angstrom": {"Zn42": 1.976, "Zn58": 2.068, "In32": 2.114, "In35": 2.374}, "bond_angles_degrees": [83.0, 93.2, 93.8, 112.9, 128.5, 135.0]}, {"atom": "O257", "bonds_angstrom": {"H271": 0.962, "Ga5": 1.994, "In27": 2.294, "In32": 2.406}, "bond_angles_degrees": [93.9, 97.6, 97.7, 110.3, 125.6, 128.2]}], "end": [{"atom": "H271", "bonds_angstrom": {"O256": 0.977}}, {"atom": "O256", "bonds_angstrom": {"H271": 0.977, "Zn42": 2.131, "In32": 2.155, "In35": 2.269}, "bond_angles_degrees": [95.6, 97.2, 101.2, 105.4, 112.7, 139.5]}, {"atom": "O257", "bonds_angstrom": {"Ga5": 1.925, "Zn58": 1.961, "In27": 2.13, "In32": 2.38}, "bond_angles_degrees": [95.5, 95.9, 108.3, 114.4, 118.5, 122.0]}]}, "near_atoms_in_HSE06_angstrom": {"start": {"H271": [-0.29, -1.06, -0.03], "O257": [-0.02, -0.97, -0.95], "O256": [0.11, 1.08, 0.91], "Zn58": [0.64, -0.57, 2.04], "In32": [-0.31, 1.41, -1.14], "Ga5": [1.97, -0.87, -1.09], "Zn42": [-1.52, 1.03, 2.03], "O135": [1.73, 0.99, -1.59], "O121": [2.83, -0.43, 0.55], "O227": [-1.19, -0.76, 2.82], "In27": [-1.34, -2.63, -1.81], "O198": [-2.7, -2.11, 0.08], "O238": [0.98, -2.46, 2.08], "In35": [0.51, 3.37, 1.36], "O109": [-0.48, 3.6, -0.47], "O96": [2.15, -2.87, -1.04], "O69": [-2.63, -1.07, -2.44], "In34": [2.91, 0.88, 2.34], "O91": [-0.81, 2.59, 2.96], "In26": [-3.5, -0.13, -0.76], "O118": [0.29, -2.62, -3.16], "O116": [-0.48, -4.05, -0.23], "O231": [2.39, 2.85, 1.96], "O195": [1.27, 0.64, 3.74], "O76": [-5.45, 1.39, 0.33], "Al170": [-3.83, -1.79, -3.52], "O252": [-3.45, -3.56, -2.55], "O94": [-3.12, 4.16, -2.11], "In28": [5.43, 2.95, -0.96], "O222": [-4.53, -0.03, -4.31], "O97": [-5.48, -2.46, -3.86], "Al165": [4.93, -2.19, -5.51], "Al187": [4.56, -4.88, -4.16]}, "top, those over 0.1 Å from the start": {"H271": [0.0, 0.0, 0.0], "O257": [0.19, -0.95, -0.55], "O256": [0.0, 1.13, 0.66], "Zn58": [0.77, -1.11, 1.53], "In32": [-0.28, 1.77, -1.3], "Ga5": [2.01, -0.75, -1.11], "Zn42": [-1.4, 0.91, 1.99], "O135": [1.75, 1.12, -1.58], "O121": [2.68, -0.42, 0.68], "O227": [-0.9, -0.87, 2.6], "In27": [-1.18, -2.35, -1.43], "O198": [-2.47, -2.6, 0.26], "O238": [1.06, -2.86, 2.06], "O109": [-0.47, 3.71, -0.47], "O96": [2.28, -2.85, -1.02], "O69": [-2.84, -1.18, -2.23], "In34": [2.78, 0.86, 2.53], "O91": [-0.75, 2.5, 2.94], "In26": [-3.84, 0.19, -0.93], "O118": [0.2, -2.61, -3.03], "O116": [-0.34, -4.08, -0.28], "O195": [1.4, 0.75, 4.07], "O76": [-5.29, 1.46, 0.19], "Al170": [-3.71, -2.22, -3.39], "O252": [-3.35, -3.76, -2.55], "O94": [-3.5, 4.05, -2.03], "In28": [5.61, 3.1, -1.11], "O222": [-5.0, -0.12, -4.65], "O97": [-5.45, -2.64, -3.77], "Al165": [5.03, -1.89, -5.4], "Al187": [4.72, -4.52, -4.16]}, "end, those over 0.1 Å from the start": {"H271": [1.17, 0.96, 0.64], "O257": [0.08, -0.85, -0.73], "O256": [0.28, 1.31, 0.83], "Zn58": [0.32, -1.23, 1.18], "Zn42": [-1.35, 0.97, 2.16], "O135": [1.73, 1.1, -1.57], "O121": [2.67, -0.31, 0.61], "O227": [-0.97, -0.86, 2.59], "In27": [-1.22, -2.33, -1.55], "O238": [1.04, -2.74, 2.0], "In35": [0.59, 3.51, 1.33], "O69": [-2.8, -1.14, -2.4], "In34": [2.78, 0.83, 2.57], "In26": [-3.71, -0.04, -0.79], "O118": [0.21, -2.66, -3.08], "O195": [1.38, 0.79, 4.1], "O76": [-5.25, 1.39, 0.24], "Al170": [-3.73, -2.23, -3.44], "O252": [-3.35, -3.75, -2.55], "O94": [-3.45, 4.0, -1.99], "In28": [5.61, 3.01, -1.08], "O222": [-4.99, -0.15, -4.63], "O97": [-5.46, -2.68, -3.78], "Al165": [5.02, -1.94, -5.41], "Al187": [4.69, -4.6, -4.15]}}, "run_times": ["r²SCAN relaxation in our DFT code (270 atoms): 64 s on 16 vCPUs (AMD EPYC).", "r²SCAN single point with a search for lower states in our DFT code, 4 runs (270 to 271 atoms): 129 to 222 s each on 16 vCPUs (AMD EPYC).", "sketches of the reaction's routes from a model of springs: 3 s on 2 vCPUs (AMD EPYC).", "searches for saddles and their ends with a learned potential, and not DFT (271 atoms): 32 s on one shared H100.", "r²SCAN single point in our DFT code, 2 runs (271 atoms): 56 to 62 s each on 16 vCPUs (AMD EPYC).", "r²SCAN relaxation of a reaction's end in our DFT code, 2 runs (271 atoms): 133 to 171 s each on 16 vCPUs (AMD EPYC).", "r²SCAN elastic band in our DFT code (271 atoms): 897 s on 16 vCPUs (AMD EPYC).", "HSE06 relaxation in our DFT code (270 atoms): 32 s on one H200.", "HSE06 single point with a search for lower states in our DFT code (270 atoms): 598 s on 32 vCPUs (AMD EPYC).", "HSE06 relaxation of a reaction's end in our DFT code, 2 runs (271 atoms): 23 to 24 s each on one H100.", "HSE06 elastic band in our DFT code (271 atoms): 142 s on one H200.", "HSE06 single point with a search for lower states in our DFT code, 3 runs (271 atoms): 38 to 42 s each on one H200.", "HISS single point with a search for lower states in our DFT code (271 atoms): 65 s on one H200.", "HISS single point with a search for lower states in our DFT code (270 atoms): 909 s on 32 vCPUs (Intel Xeon).", "HISS single point with a search for lower states in our DFT code, 2 runs (271 atoms): 64 to 65 s each on one H100.", "r²SCAN displacements of hydrogen in our DFT code, 3 runs (271 atoms): 197 to 243 s each on 16 vCPUs (AMD EPYC)."]}